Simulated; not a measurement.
{"formula": "KPd(SO4)2", "space_group": "C2/m", "property": "relaxed structure and formation energy", "method": {"name": "r²SCAN", "program": "dft", "known_error": "On oxides and halides in our tests, it missed measured formation enthalpies by 0.07 eV per atom and volumes by 1% on average. Its competing phases and elements may have used any of our builds. Put on one zero, their energies agreed within 0.13 meV per atom in nine of ten, but about one magnetic run in fifty ended in another state."}, "notes": ["A learned potential took the relaxation's first steps, and DFT finished it. No distortion of lower symmetry was looked for, except any that an order of spins or orbitals brings, so the crystal may be unstable against one.", "The hull is built from a list of measured and predicted phases of these elements, in the same method. Most of those were relaxed by a learned potential and then loosely by DFT, which in a few left the potential's cell as it was.", "In our tests the cohesive energies of 22 transition metals missed by 0.4 eV per atom on average, and a compound carries its elements' errors in proportion.", "A label such as O1 counts that element's sites, in the structure's order.", "Our list of phases has no other structure of this formula, so none was compared.", "Its gap is called direct or indirect in the zone of the magnetic cell, which is twice as large as the crystal's primitive cell and folds its bands.", "r²SCAN can choose the wrong magnetic order, or give one to a crystal that really has none."], "caution": "Some of these results are doubtful; see the notes after them.", "values": {"formation_energy_eV_per_atom": -1.374, "energy_above_hull_meV_per_atom": 0, "cohesive_energy_eV_per_atom": 4.17, "band_gap_eV": 0.77, "gap_is_direct": false, "least_direct_gap_eV": 0.83, "density_g_per_cm3": 3.3, "volume_Å3_per_atom": 14.15, "magnetic_order": "antiferromagnetic", "kind_of_order_is_decided_in_this_method": true, "net_moment_μB_per_formula_unit": 0.0, "dimensions_of_bonding": 3, "is_polar": false, "nearest_neighbours_Å": {"S–O": 1.45, "Pd–O": 2.04, "K–O": 2.8}, "neighbours": {"K": "10 O (4 at 2.80, 2 at 2.87 and 4 at 3.18 Å)", "Pd": "6 O (4 at 2.04 and 2 at 2.23 Å) [PdO₆ octahedron, angles 84 to 96°]", "S": "4 O (2 at 1.45 and 2 at 1.52 Å)", "O1": "1 S at 1.45 Å and 1 Pd at 2.23 Å (S–O–Pd 138°)", "O2": "1 S at 1.45 Å and 3 K (1 at 2.87 and 2 at 3.18 Å)", "O3": "1 S at 1.52 Å, 1 Pd at 2.04 Å (S–O–Pd 128°) and 1 K at 2.80 Å"}, "shortest_distances_of_other_pairs_Å": {"K–Pd": 3.96}, "lowest_mixture_of_other_formulas": [{"formula": "PdSO4", "space_group": "P4_2/m", "share_of_atoms": 0.5, "formation_energy_eV_per_atom": -1.07, "structure_is_from": "OQMD"}, {"formula": "K2S2O7", "space_group": "C2/c", "share_of_atoms": 0.458, "formation_energy_eV_per_atom": -1.808, "structure_is_from": "the Materials Project"}, {"formula": "O2", "space_group": "C2/m", "share_of_atoms": 0.042, "formation_energy_eV_per_atom": -0.028, "structure_is_from": "the Materials Project"}], "energy_above_that_mixture_meV_per_atom": -9}, "structure": {"cell": {"a": 8.341, "b": 5.15, "c": 7.918, "beta": 93}, "sites": [["K", "2a", 0, 0, 0], ["Pd", "2c", 0, 0, 0.5], ["S", "4i", 0.378, 0, 0.6973], ["O", "4i", 0.2655, 0, 0.5508], ["O", "4i", 0.3118, 0, 0.8628], ["O", "8j", 0.0134, 0.2638, 0.3099]], "relaxed_in": "r²SCAN", "before_relaxation": {"source": "a calculated one from the Alexandria database", "space_group": "C2/m", "cell": {"a": 8.556, "b": 5.205, "c": 8.064, "beta": 92.19}, "sites": [["K", "2a", 0, 0, 0], ["Pd", "2c", 0, 0, 0.5], ["S", "4i", 0.3736, 0, 0.6979], ["O", "4i", 0.2627, 0, 0.5554], ["O", "4i", 0.3101, 0, 0.8633], ["O", "8j", 0.0198, 0.2639, 0.31]]}}, "notes_on_the_results": {"notes": ["Through its 6 O, Pd shares corners with 6 S. Through its 4 O, S shares corners with 3 Pd. That count leaves out K.", "The formation energy is relative to bcc K, fcc Pd (ferromagnetic in r²SCAN, unlike the real metal; the moments lower that metal by about 10 meV per Pd atom), orthorhombic S₈ and O₂ molecules.", "The relaxed crystal is itself among the listed phases, one from Alexandria.", "Without a U, the gap in r²SCAN of a compound with moments on an open d shell can be several times too narrow."]}, "run_times": {"relaxation_and_ground_state": ["The learned potential PET-MAD, first guess at the structure, which DFT may not use (12 atoms): 13 s on 4 vCPUs (AMD EPYC).", "r²SCAN single point, 8 runs (12 atoms): from 7 s (75 k-points, spin-polarised, light settings) to 22 s (90 k-points, spin-polarised, light settings) on 4 vCPUs, summing to 88 s.", "r²SCAN single point, 7 runs (spin-polarised): from 7 s (24 atoms, 42 k-points, light settings) to 25 s (24 atoms, 128 k-points) on 16 vCPUs, summing to 90 s.", "r²SCAN relaxation (12 atoms, 108 k-points, spin-polarised, 8 steps): 21 s on 16 vCPUs (Intel Xeon).", "r²SCAN single point with band energies, 2 runs (24 atoms, 128 k-points, spin-polarised): 26 s (bands at 32 k-points) and 46 s (bands at 112 k-points) on 16 vCPUs (Intel Xeon).", "Together these used 56 vCPU-minutes."]}}